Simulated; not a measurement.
{"formula": "YPt2Zn", "space_group": "Pnma", "property": "Bader charges", "method": {"name": "r²SCAN, with Bader's analysis of the density", "program": "our DFT code", "known_error": "In our tests on over 100 crystals, our DFT code's and VASP's mean charges of an element differed by 0.01 e in the median, and by about 0.3 e at most, in perchlorates, where our DFT code's match a calculation with all the electrons."}, "notes": ["A Bader charge is not an oxidation state: in a salt it's usually smaller, and in an alloy it also counts how the atoms share the space.", "Our own script averages the atoms' charges, and gives any maximum of the density on a bond between two like atoms of a non-metal or metalloid to those atoms.", "Electrons between the atoms, as in an electride, count as an atom's unless the density has a maximum there.", "The values leave out spin–orbit coupling."], "values": {"mean_charges_e": {"Y": 1.83, "Pt": -1.09, "Zn": 0.35}, "mean_basin_volumes_Å3": {"Y": 14.4, "Pt": 22.8, "Zn": 11.8}}, "structure": {"cell": {"a": 7.203, "b": 7.107, "c": 5.616}, "sites": [["Y", "4c", 0.0273, 0.25, 0.1427], ["Pt", "8d", 0.1874, 0.0486, 0.5841], ["Zn", "4c", 0.388, 0.25, 0.8535]], "relaxed_in": "r²SCAN", "starting_structure": "a calculated one from the Alexandria database"}, "ground_state": {"method": "r²SCAN", "program": "our DFT code", "energy_above_hull_meV_per_atom": 60, "magnetic_order": "none"}, "run_times": {"this_property": ["Our DFT code, r²SCAN single point with Bader charges (16 atoms, 300 k-points): 15 s on 16 vCPUs (AMD EPYC)."]}}